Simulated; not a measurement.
{"formula": "Zr2Pd2Zn", "space_group": "P4/mbm", "property": "Bader charges", "method": {"name": "r²SCAN, with Bader's analysis of the density", "program": "our DFT code", "known_error": "In our tests on over 100 crystals, our DFT code's and VASP's mean charges of an element differed by 0.01 e in the median, and by about 0.3 e at most, in perchlorates, where our DFT code's match a calculation with all the electrons."}, "notes": ["A Bader charge is not an oxidation state: in a salt it's usually smaller, and in an alloy it also counts how the atoms share the space.", "Our own script averages the atoms' charges, and gives any maximum of the density on a bond between two like atoms of a non-metal or metalloid to those atoms.", "Electrons between the atoms, as in an electride, count as an atom's unless the density has a maximum there."], "values": {"mean_charges_e": {"Zr": 1.62, "Pd": -1.48, "Zn": -0.28}, "mean_basin_volumes_Å3": {"Zr": 14.5, "Pd": 22.1, "Zn": 19.0}}, "structure": {"cell": {"a": 7.362, "c": 3.397}, "sites": [["Zr", "4g", 0.1739, 0.6739, 0], ["Pd", "4h", 0.37, 0.87, 0.5], ["Zn", "2b", 0, 0, 0.5]], "relaxed_in": "r²SCAN", "starting_structure": "a calculated one from the Alexandria database"}, "ground_state": {"method": "r²SCAN", "program": "our DFT code", "energy_above_hull_meV_per_atom": 61, "magnetic_order": "none"}, "run_times": {"this_property": ["Our DFT code, r²SCAN single point with Bader charges (10 atoms, 500 k-points): 32 s on 4 vCPUs (Intel Xeon)."]}}